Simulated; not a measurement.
{"formula": "CaZnSi3O8", "space_group": "P-1", "property": "band gap under pressure", "method": {"name": "r²SCAN, from cells of slightly less and more volume with the shape and atoms relaxed, at 0 K", "program": "dft", "known_error": "In our tests of r²SCAN on nine mostly stiff crystals without moments, the gap's dE/d ln V was on average 1.0 eV from the measured one and its dE/dP 7 meV per GPa, though a soft crystal's error per GPa can be many times that."}, "notes": ["The remaining notes are on the crystal's structure and ground state.", "The gap in r²SCAN is typically 20 to 30% too narrow, by our tests."], "structure": {"cell": {"a": 7.214, "b": 8.117, "c": 7.963, "alpha": 53.88, "beta": 73.66, "gamma": 63.74}, "sites": [["Ca", "2i", 0.1484, 0.2241, 0.0454], ["Zn", "2i", 0.2057, 0.6754, 0.6367], ["Si", "2i", 0.2483, 0.3336, 0.3399], ["Si", "2i", 0.3084, 0.9181, 0.7771], ["Si", "2i", 0.3687, 0.7246, 0.2213], ["O", "2i", 0.0492, 0.4038, 0.2271], ["O", "2i", 0.175, 0.791, 0.8045], ["O", "2i", 0.2315, 0.1714, 0.589], ["O", "2i", 0.2656, 0.8446, 0.3468], ["O", "2i", 0.2738, 0.5418, 0.2985], ["O", "2i", 0.2826, 0.9293, 0.9825], ["O", "2i", 0.3845, 0.3696, 0.7913], ["O", "2i", 0.4448, 0.2026, 0.2489]], "relaxed_in": "r²SCAN", "starting_structure": "a measured one from the Crystallography Open Database"}, "values": {"gap_slope_with_pressure_meV_per_GPa": 41.7, "gap_slope_with_log_volume_eV": -3.34, "least_direct_gap_slope_with_log_volume_eV": -3.58, "hydrostatic_bulk_modulus_GPa": 80.1}, "ground_state": {"method": "r²SCAN", "program": "dft", "energy_above_hull_meV_per_atom": 4, "band_gap_eV": 4.83, "magnetic_order": "none"}, "notes_on_the_results": {"notes": ["With 2% less and more volume (steps of 0.02 in ln V), and the shape and atoms relaxed, the pressure changes by +1.63 and −1.58 GPa, which is a bulk modulus of 80.1 GPa. Each 1% of volume changes a by 0.29%, b by 0.49% and c by 0.44%, and the angles too.", "The r²SCAN gap changes by +64 meV when squeezed and by −70 meV when stretched, so dE/d ln V is −3.34 eV and dE/dP is 41.7 meV per GPa.", "The least direct gap changes by +72 meV when squeezed and by −71 meV when stretched, so its dE/d ln V is −3.58 eV and its dE/dP is 44.6 meV per GPa.", "The remaining notes are on the crystal's structure and ground state.", "The crystal's relaxation began in space group P-1 with 52 atoms in the primitive cell, and ended within 0.03 Å of a smaller cell in that group."]}, "run_times": {"this_property": ["r²SCAN relaxation in a fixed cell, 11 runs (26 atoms, 5×5×5 k-mesh): from 25 s (1 step) to 54 s (5 steps) on 16 vCPUs (AMD EPYC), summing to 7.8 min.", "r²SCAN single point with band energies, 3 runs (26 atoms, 36 k-points): from 10 s to 15 s (both of those: bands at 37 k-points) on 16 vCPUs (AMD EPYC), summing to 37 s.", "Together these used 2.3 vCPU-hours."]}}